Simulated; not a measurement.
{"formula": "Ba2Pd3CuSn4", "space_group": "P-4m2", "property": "orbital make-up of the electronic states", "method": {"name": "r²SCAN, with Löwdin's projections of the states", "program": "our DFT code", "known_error": "In our tests on 61 crystals, our DFT code and VASP agreed within 0.05 eV on a centre and 1 point on a share nine times in ten, but another choice of orbitals often changes a share by 10 to 60% of itself, and typically moves a centre by 0.1 eV, or by 0.3 for an early metal's d and 0.7 for a metal's p."}, "notes": ["Our DFT code projects the states on free atoms' orbitals, made orthogonal by Löwdin's method, and our own script averages over energy, so counts and shares are approximate.", "A shell's centre is the mean energy of the middle 80% of its filled states, over all its element's atoms, and its marks are the means around their 10% and 90% points. Its count includes its share of the bonds, so a formally empty shell has one too.", "Energies are from the Fermi level, and states are counted down to −12 eV, or −17 for Ba 5p, Sn 5s and Sn 5p. A shell may have gaps between its marks, so its centre is a mean and needn't be a level. Weight in a distant band can pull a mark far out, and the centre too.", "Densities of states are of both spins, and are converged to about 5%, except beside narrow peaks and in dips. Those at the Fermi level are averaged over about 0.1 eV, so beside a steep edge they take in its tail.", "The rest of the states lies in shells that aren't named, such as most elements' outer s, or in no orbital, as between the atoms. Most metals' empty p shells aren't projected on, so their neighbours' counts and shares take in part of that weight.", "The empty d shell of Ba is projected on for the shares, and not for the counts.", "The d shell of Ba is wide enough to take in part of the neighbours' states, so its weight at the Fermi level can be too high.", "These states are calculated without spin–orbit coupling, which would split Ba 5p and Sn 5p."], "structure": {"cell": {"a": 4.735, "c": 10.842}, "sites": [["Ba", "2g", 0, 0.5, 0.2451], ["Pd", "1a", 0, 0, 0], ["Pd", "2g", 0, 0.5, 0.6287], ["Cu", "1b", 0.5, 0.5, 0], ["Sn", "1c", 0.5, 0.5, 0.5], ["Sn", "1d", 0, 0, 0.5], ["Sn", "2g", 0, 0.5, 0.8838]], "relaxed_in": "r²SCAN", "starting_structure": "a calculated one from the Alexandria database"}, "values": {"filled_shells": {"Ba 5p": {"electrons_per_atom": 6.0, "centre_eV": -13.42, "lower_mark_eV": -13.5, "upper_mark_eV": -12.7}, "Pd 4d": {"electrons_per_atom": 9.4, "centre_eV": -3.12, "lower_mark_eV": -4.2, "upper_mark_eV": -1.9}, "Cu 3d": {"electrons_per_atom": 9.8, "centre_eV": -2.94, "lower_mark_eV": -3.6, "upper_mark_eV": -2.4}, "Sn 5s": {"electrons_per_atom": 1.6, "centre_eV": -7.28, "lower_mark_eV": -8.9, "upper_mark_eV": -2.1}, "Sn 5p": {"electrons_per_atom": 3.0, "centre_eV": -2.49, "lower_mark_eV": -5.5, "upper_mark_eV": -0.4}}, "states_at_the_fermi_level_per_eV_per_atom": 0.5, "mean_states_per_eV_per_atom_in_ranges_from_the_fermi_level": {"−1.5 to 0 eV": 0.55, "−0.3 to 0 eV": 0.55, "0 to 0.3 eV": 0.49, "0 to 1.5 eV": 0.41}, "shares_at_the_fermi_level_percent": {"Sn 5p": 50, "Ba 5d": 22, "Pd 4d": 15, "Sn 5s": 4, "Cu 3d": 3, "the rest": 7}, "states_at_the_fermi_level_per_eV_per_atom_of_its_element": {"Ba 5d": 0.55, "Pd 4d": 0.25, "Cu 3d": 0.13, "Sn 5s": 0.047, "Sn 5p": 0.62}}, "ground_state": {"method": "r²SCAN", "program": "our DFT code", "energy_above_hull_meV_per_atom": 28, "magnetic_order": "none"}, "notes_on_the_results": {"notes": ["Within 1.5 eV of the Fermi level the density of states, per eV and atom and averaged over about 0.1 eV, is highest (0.60) at −0.30 eV. Within 1.5 eV of the Fermi level it is lowest (0.22) at the upper end of that range."]}, "run_times": {"this_property": ["Our DFT code, r²SCAN single point with density of states, 2 runs (10 atoms, 256 k-points, 1,176-point k-mesh for the density of states): 36 to 42 s each on 16 vCPUs (AMD EPYC).", "Of these, the runs added for the analysis of the shells (methods run: r²SCAN) used 9.6 vCPU-minutes.", "Of these, the runs added for the analysis of the Fermi level (methods run: r²SCAN) used 11 vCPU-minutes.", "A calculation may also rest on runs that weren't added for it."]}}